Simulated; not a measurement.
{"formula": "Na2AcScTe4", "space_group": "P2/m", "property": "effective masses", "method": {"name": "r²SCAN+rVV10 without spin–orbit coupling or phonons, as the bare bands' conductivity masses, averaged over each edge's carriers at 300 K", "program": "The DFT code and BoltzTraP2 26.3.1", "known_error": "In our tests against HSE06 with spin–orbit coupling, r²SCAN's mean masses were 8% off for the electrons of 12 semiconductors and 13% off for the holes of nine, which were mostly too light."}, "notes": ["A carrier's mass is the harmonic mean over directions.", "The distance to the next band is the least at one k-point, among the states within 0.1 eV of the edge.", "Spin–orbit coupling on its heavy atoms can change the masses markedly.", "The remaining notes are on the crystal's structure and ground state.", "The gap in r²SCAN+rVV10 is typically 20 to 30% too narrow, by our tests.", "With spin–orbit coupling a gap in r²SCAN+rVV10 is usually too narrow, so it needn't be nearer the real one than the gap without."], "structure": {"cell": {"a": 7.824, "b": 4.484, "c": 7.87, "beta": 109.18}, "sites": [["Na", "1a", 0, 0, 0], ["Na", "1e", 0.5, 0.5, 0], ["Sc", "1f", 0, 0.5, 0.5], ["Ac", "1g", 0.5, 0, 0.5], ["Te", "2m", 0.2187, 0, 0.729], ["Te", "2n", 0.2236, 0.5, 0.2559]], "relaxed_in": "r²SCAN+rVV10", "starting_structure": "a calculated one from the Alexandria database"}, "values": {"electron_mass_mₑ": 0.71, "electron_masses_by_direction_mₑ": {"along b": 0.45, "at 11° from the normal to the bc plane": 0.72, "at 11° from c": 1.6}, "electron_density_of_states_mass_mₑ": 1.1, "effective_density_of_conduction_states_at_300_K_per_cm3": 2.8e+19, "conduction_bottom_at": "Γ", "distance_to_the_next_conduction_band_eV": 0.06, "hole_mass_mₑ": 0.62, "hole_masses_by_direction_mₑ": {"at 4° from a": 0.33, "along b": 0.74, "at 4° from the normal to the ab plane": 2.2}, "hole_density_of_states_mass_mₑ": 0.81, "effective_density_of_valence_states_at_300_K_per_cm3": 1.8e+19, "valence_top_at": "Γ", "distance_to_the_next_valence_band_eV": 0.0}, "ground_state": {"method": "r²SCAN+rVV10", "program": "dft", "energy_above_hull_meV_per_atom": 49, "magnetic_order": "none"}, "run_times": {"this_property": ["r²SCAN+rVV10 single point with band energies, 5 runs (8 atoms, 32 k-points): from 15 s (bands at 72 k-points) to 47 s (bands at 256 k-points) on 16 vCPUs (Intel Xeon), summing to 2.7 min.", "r²SCAN+rVV10 single point with band energies (8 atoms, 32 k-points, bands at 47 k-points): 37 s on 4 vCPUs (Intel Xeon).", "BoltzTraP2, band interpolation and Boltzmann transport (8 atoms, 5 bands, 625 irreducible k-points): 28 s on 4 vCPUs (AMD EPYC).", "Together these used 48 vCPU-minutes."]}}